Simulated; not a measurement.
{"formula": "GdSb2O4I", "space_group": "P4/mmm", "property": "effective masses", "method": {"name": "r²SCAN without spin–orbit coupling or phonons, as the bare bands' conductivity masses, averaged over each edge's carriers at 300 K", "program": "The DFT code and BoltzTraP2 26.3.1", "known_error": "We have no test on magnets, whose masses depend strongly on the functional."}, "notes": ["A carrier's mass is the harmonic mean over directions.", "The distance to the next band is the least at one k-point, among the states within 0.1 eV of the edge.", "Spin–orbit coupling on its heavy atoms can change the masses markedly.", "The moments are held in their order, which a real crystal may have lost at 300 K. Another order, even of nearly the same energy, can halve or double a heavy mass.", "Values are capped at 50 mₑ. A heavier mass is only rough, and the interpolation's noise can make it far too light.", "The remaining notes are on the crystal's structure and ground state.", "With spin–orbit coupling a gap in r²SCAN is usually too narrow, so it needn't be nearer the real one than the gap without.", "r²SCAN can choose the wrong magnetic order, or give one to a crystal that really has none."], "structure": {"cell": {"a": 3.844, "c": 9.55}, "sites": [["Gd", "1a", 0, 0, 0], ["Sb", "2h", 0.5, 0.5, 0.2561], ["O", "4i", 0, 0.5, 0.1498], ["I", "1b", 0, 0, 0.5]], "relaxed_in": "r²SCAN", "starting_structure": "a calculated one, made by putting other elements into a structure from the Materials Project or the Crystallography Open Database and relaxing it with the learned potential PET-OMat"}, "values": {"electron_mass_mₑ": 0.23, "electron_masses_by_direction_mₑ": {"in the ab plane": 0.18, "along c": 0.43}, "electron_density_of_states_mass_mₑ": 0.23, "effective_density_of_conduction_states_at_300_K_per_cm3": 2.8e+18, "distance_to_the_next_conduction_band_of_its_spin_eV": 1.59, "hole_mass_mₑ": 0.7, "hole_masses_by_direction_mₑ": {"in the ab plane": 0.47, "along c": "over 50"}, "hole_density_of_states_mass_mₑ": 3.0, "effective_density_of_valence_states_at_300_K_per_cm3": 1.3e+20, "distance_to_the_next_valence_band_of_its_spin_eV": 0.0}, "ground_state": {"method": "r²SCAN", "program": "dft", "energy_above_hull_meV_per_atom": 26, "magnetic_order": "antiferromagnetic"}, "notes_on_the_results": {"notes": ["Holes: 0.47 mₑ in the ab plane and over 100 along c, with a harmonic mean of 0.70. Their density-of-states mass, with all bands and valleys, is 2.98 mₑ. At the edge's own wavevector, the next band of its spin lies 0.01 eV lower. Among the states within 0.1 eV of the edge, that vertical distance falls to zero.", "The magnetic cell is twice as large as the crystal's primitive cell. That folds the bands, so the next band can be the same one, brought from another wavevector.", "The remaining notes are on the crystal's structure and ground state.", "At its size, the gap in r²SCAN is typically 20 to 40% too narrow, by our tests, and can be under half the real one."]}, "run_times": {"this_property": ["r²SCAN single point with band energies, 6 runs (16 atoms, 128 k-points, spin-polarised): from 14 s (bands at 30 k-points) to 1.8 min (bands at 320 k-points) on 16 vCPUs (Intel Xeon), summing to 6.4 min.", "r²SCAN single point with band energies (16 atoms, 128 k-points, bands at 1 k-point, spin-polarised): 32 s on 4 vCPUs (Intel Xeon).", "BoltzTraP2, band interpolation and Boltzmann transport (16 atoms, 10 bands, 656 irreducible k-points): 18 s on 4 vCPUs (AMD EPYC).", "Together these used 1.8 vCPU-hours."]}}